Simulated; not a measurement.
{"formula": "ZrSnSe4", "space_group": "Imm2", "property": "electric field gradients and quadrupole couplings", "method": {"name": "r²SCAN+rVV10", "program": "dft", "known_error": "In our tests on 74 crystals, 83 quadrupole couplings of various elements lay typically 10% from the measured ones, and within 25% four times in five, though small ones can be far off."}, "notes": ["The gradients are for atoms at rest. Vzz is the tensor's principal value of largest size. A coupling is the size of eQVzz/h, for the isotope's tabulated quadrupole moment Q (Stone, IAEA, INDC(NDS)-0833, 2021). A site's number counts its element's sites in the structure's order.", "Spin–orbit coupling is left out, which can move the gradients at and beside Sn. In our tests it moved some heavy elements' by next to nothing, and Bi's in Bi₂Se₃ by over half."], "caution": "The crystal's structure or ground state is in some doubt; see the notes after the results.", "values": {"sites": {"Zr": {"Vzz_1e21_V_per_m2": 2.27, "asymmetry": 0.38, "Vzz_axis": "along b", "isotope": "91Zr", "quadrupole_coupling_size_MHz": 9.67, "highest_NQR_line_MHz": 2.82}, "Sn": {"Vzz_1e21_V_per_m2": -14.7, "asymmetry": 0.45}, "Se1": {"Vzz_1e21_V_per_m2": 5.56, "asymmetry": 0.47}, "Se2": {"Vzz_1e21_V_per_m2": 4.54, "asymmetry": 0.02}, "Se3": {"Vzz_1e21_V_per_m2": 48.5, "asymmetry": 0.05}}}, "structure": {"cell": {"a": 3.801, "b": 5.611, "c": 14.906}, "sites": [["Zr", "2a", 0, 0, 0], ["Sn", "2a", 0, 0, 0.317], ["Se", "2b", 0, 0.5, 0.3698], ["Se", "2b", 0, 0.5, 0.946], ["Se", "4d", 0, 0.2901, 0.6108]], "relaxed_in": "r²SCAN+rVV10", "starting_structure": "a calculated one, made by putting other elements into a structure from the Materials Project or the Crystallography Open Database and relaxing it with the learned potential PET-OMat"}, "ground_state": {"method": "r²SCAN+rVV10", "program": "dft", "energy_above_hull_meV_per_atom": 58, "magnetic_order": "none"}, "notes_on_the_results": {"notes": ["The remaining notes are on the crystal's structure and ground state.", "In r²SCAN+rVV10, a gap as narrow as this crystal's is often half the real one, or less."]}, "run_times": {"this_property": ["r²SCAN+rVV10 single point with electric field gradients (6 atoms, 240 k-points): 23 s on 4 vCPUs (AMD EPYC)."]}}